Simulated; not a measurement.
{"formula": "Ca5Al2Sn5", "space_group": "C2/m", "property": "orbital make-up of the electronic states", "method": {"name": "r²SCAN, with Löwdin's projections of the states", "program": "our DFT code", "known_error": "In our tests on 61 crystals, our DFT code and VASP agreed within 0.05 eV on a centre and 1 point on a share nine times in ten, but another choice of orbitals often changes a share by 10 to 60% of itself, and typically moves a centre by 0.1 eV, or by 0.3 for an early metal's d and 0.7 for a metal's p."}, "notes": ["Our DFT code projects the states on free atoms' orbitals, made orthogonal by Löwdin's method, and our own script averages over energy, so counts and shares are approximate.", "A shell's centre is the mean energy of the middle 80% of its filled states, over all its element's atoms, and its marks are the means around their 10% and 90% points. Its count includes its share of the bonds, so a formally empty shell has one too.", "Energies are from the Fermi level, and states are counted down to −17 eV. A shell may have gaps between its marks, so its centre is a mean and needn't be a level. Weight in a distant band can pull a mark far out, and the centre too.", "Densities of states are of both spins, and are converged to about 5%, except beside narrow peaks and in dips. Those at the Fermi level are averaged over about 0.1 eV, so beside a steep edge they take in its tail.", "The rest of the states lies in shells that aren't named, such as most elements' outer s, or in no orbital, as between the atoms. Most metals' empty p shells aren't projected on, so their neighbours' counts and shares take in part of that weight.", "The empty d shell of Ca is projected on for the shares, and not for the counts.", "The d shell of Ca is wide enough to take in part of the neighbours' states, so its weight at the Fermi level can be too high.", "These states are calculated without spin–orbit coupling, which would split Sn 5p."], "caution": "The crystal's structure or ground state is in some doubt; see the notes after the results.", "values": {"filled_shells": {"Al 3p": {"electrons_per_atom": 2.3, "centre_eV": -3.55, "lower_mark_eV": -8.1, "upper_mark_eV": -1.1}, "Sn 5s": {"electrons_per_atom": 1.6, "centre_eV": -7.26, "lower_mark_eV": -9.1, "upper_mark_eV": -3.0}, "Sn 5p": {"electrons_per_atom": 3.5, "centre_eV": -2.21, "lower_mark_eV": -5.1, "upper_mark_eV": -0.6}}, "states_at_the_fermi_level_per_eV_per_atom": 0.18, "mean_states_per_eV_per_atom_in_ranges_from_the_fermi_level": {"−1.5 to 0 eV": 0.47, "−0.3 to 0 eV": 0.23, "0 to 0.3 eV": 0.21, "0 to 1.5 eV": 0.44}, "shares_at_the_fermi_level_percent": {"Sn 5p": 45, "Ca 3d": 31, "Al 3p": 9, "Sn 5s": 4, "the rest": 10}, "states_at_the_fermi_level_per_eV_per_atom_of_its_element": {"Ca 3d": 0.13, "Al 3p": 0.1, "Sn 5s": 0.016, "Sn 5p": 0.19}}, "structure": {"cell": {"a": 16.286, "b": 4.746, "c": 11.074, "beta": 130.02}, "sites": [["Ca", "2a", 0, 0, 0], ["Ca", "4i", 0.0887, 0, 0.4123], ["Ca", "4i", 0.1934, 0, 0.8208], ["Al", "4i", 0.349, 0, 0.6974], ["Sn", "2d", 0, 0.5, 0.5], ["Sn", "4i", 0.2553, 0, 0.3387], ["Sn", "4i", 0.4365, 0, 0.1471]], "relaxed_in": "r²SCAN", "starting_structure": "a calculated one from the Alexandria database"}, "ground_state": {"method": "r²SCAN", "program": "our DFT code", "energy_above_hull_meV_per_atom": 73, "magnetic_order": "none"}, "notes_on_the_results": {"notes": ["Within 1.5 eV of the Fermi level the density of states, per eV and atom and averaged over about 0.1 eV, is highest (0.67) at −0.70 eV. Within 1.5 eV of the Fermi level it is lowest (0.17) at +0.05 eV.", "The remaining notes are on the crystal's structure and ground state.", "The crystal's relaxation moved far from the starting structure."]}, "run_times": {"this_property": ["Our DFT code, r²SCAN single point with density of states, 2 runs (12 atoms, 8×8×8 k-mesh, 15×15×15 k-mesh for the density of states): 1.9 to 2.0 min each on 16 vCPUs (AMD EPYC).", "Of these, the runs added for the analysis of the shells (methods run: r²SCAN) used 30 vCPU-minutes.", "Of these, the runs added for the analysis of the Fermi level (methods run: r²SCAN) used 31 vCPU-minutes.", "A calculation may also rest on runs that weren't added for it."]}}